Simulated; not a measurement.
{"formula": "InH2", "space_group": "P1", "property": "relaxed structure and formation energy", "method": {"name": "r²SCAN+rVV10", "program": "dft", "known_error": "On layered crystals in our tests, it missed measured formation enthalpies by 0.08 eV per atom and volumes by 1.9% on average. Its competing phases and elements may have used any of our builds. Put on one zero, their energies agreed within 0.13 meV per atom in nine of ten, but about one magnetic run in fifty ended in another state."}, "notes": ["DFT took every step of the relaxation. No distortion of lower symmetry was looked for, except any that an order of spins or orbitals brings, so the crystal may be unstable against one.", "The hull is built from a list of measured and predicted phases of these elements, in the same method. Most of those were relaxed by a learned potential and then loosely by DFT, which in a few left the potential's cell as it was.", "The states at the Fermi level are averaged over about 0.1 eV.", "The formation energy leaves out zero-point energy, which matters with so much hydrogen.", "A label such as In1 counts that element's sites, in the structure's order.", "The formation energy is relative to fcc In and H₂ molecules.", "Our list of phases has no other structure of this formula, so none was compared."], "caution": "Some of these results are doubtful; see the notes after them.", "structure": {"cell": {"a": 3.121, "b": 3.179, "c": 12.419, "alpha": 88.42, "beta": 92.18, "gamma": 120.39}, "sites": [["In", "1a", 0, 0, 0], ["In", "1a", 0.4367, 0.5391, 0.7672], ["H", "1a", 0.2057, 0.995, 0.4609], ["H", "1a", 0.0694, -0.0822, 0.5122], ["H", "1a", 0.5279, 0.6684, 0.3056], ["H", "1a", 0.3735, 0.616, 0.2551]], "relaxed_in": "r²SCAN+rVV10", "before_relaxation": {"source": "a calculated one from the Alexandria database", "space_group": "P1", "cell": {"a": 3.171, "b": 3.173, "c": 11.683, "alpha": 92.7, "beta": 90.72, "gamma": 119.98}, "sites": [["In", "1a", 0, 0, 0], ["In", "1a", 0.285, 0.6, 0.7555], ["H", "1a", 0.2103, 0.9521, 0.4427], ["H", "1a", 0.2164, 0.0033, 0.5064], ["H", "1a", 0.5111, 0.5741, 0.3129], ["H", "1a", 0.5145, 0.5879, 0.2487]]}}, "values": {"formation_energy_eV_per_atom": 0.072, "energy_above_hull_meV_per_atom": 75, "cohesive_energy_eV_per_atom": 2.37, "band_gap_eV": 0.0, "states_at_fermi_level_per_eV_per_atom": 0.17, "unenhanced_sommerfeld_coefficient_mJ_per_K2_per_mol_of_atoms": 0.41, "density_g_per_cm3": 3.65, "volume_Å3_per_atom": 17.7, "magnetic_order": "none", "dimensions_of_bonding": 2, "is_polar": true, "nearest_neighbours_Å": {"H–H": 0.74, "In–In": 3.12}, "neighbours": {"In1": "8 In at 3.12 to 3.29 Å", "In2": "8 In at 3.12 to 3.29 Å", "H1": "1 H at 0.74 Å", "H2": "1 H at 0.74 Å", "H3": "1 H at 0.74 Å", "H4": "1 H at 0.74 Å"}, "lowest_mixture_of_other_formulas": [{"formula": "H2", "space_group": "I4/mmm", "share_of_atoms": 0.667, "formation_energy_eV_per_atom": -0.004, "structure_is_from": "the Materials Project"}, {"formula": "In", "share_of_atoms": 0.333}], "energy_above_that_mixture_meV_per_atom": 75}, "notes_on_the_results": {"notes": ["The crystal's relaxation moved far from the starting structure.", "The strongest bonds, judged by their lengths, form layers and separate H₂ groups, and the shortest contact between those is H–H at 2.62 Å. That joins two of one kind of part, and not parts of different kinds.", "No moments survive from a start with parallel spins."]}, "run_times": {"relaxation_and_ground_state": ["The learned potential PET-MAD, first guess at the structure, which DFT may not use (6 atoms): 19 s on 4 vCPUs (AMD EPYC).", "r²SCAN+rVV10 single point, 2 runs (6 atoms, 84 k-points, spin-polarised): 12 s each on 4 vCPUs (Intel Xeon).", "r²SCAN+rVV10 single point, 4 runs (6 atoms, 352 k-points, light settings): from 6 s to 15 s (spin-polarised) on 16 vCPUs (Intel Xeon), summing to 43 s.", "r²SCAN+rVV10 relaxation, 7 runs (6 atoms): from 6 s (180 k-points, 2 steps) to 2.9 min (960 k-points, 24 steps) on 16 vCPUs, summing to 7.8 min.", "r²SCAN+rVV10 single point with band energies (6 atoms, 468 k-points, bands at 1,120 k-points): 16 s on 16 vCPUs (Intel Xeon).", "Together these used 2.4 vCPU-hours."]}}